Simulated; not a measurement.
{"formula": "Ti2Te3", "space_group": "P-1", "property": "band gap", "method": {"name": "HSE06, without phonons or spin–orbit coupling", "program": "dft", "known_error": "In our tests HSE06 gave no result for about one crystal in 500."}, "notes": ["The remaining notes are on the crystal's structure and ground state.", "r²SCAN+rVV10 can give a metal moments that are too large, or that the real one lacks, and can choose the wrong order."], "caution": "The crystal's structure or ground state is in some doubt; see the notes after the results.", "structure": {"cell": {"a": 7.557, "b": 7.87, "c": 9.263, "alpha": 90.57, "beta": 104.84, "gamma": 106.34}, "sites": [["Ti", "2i", 0.0106, 0.2435, 0.0154], ["Ti", "2i", 0.3329, 0.8389, 0.8419], ["Ti", "2i", 0.3349, 0.1122, 0.3382], ["Ti", "2i", 0.3546, 0.5572, 0.3553], ["Te", "2i", 0.0441, 0.5087, 0.802], ["Te", "2i", 0.0606, 0.0222, 0.7975], ["Te", "2i", 0.2558, 0.3111, 0.542], ["Te", "2i", 0.2769, 0.8165, 0.5256], ["Te", "2i", 0.3794, 0.8389, 0.1512], ["Te", "2i", 0.404, 0.3545, 0.1303]], "relaxed_in": "r²SCAN+rVV10", "starting_structure": "a calculated one from the Materials Project"}, "values": {"band_gap_eV": null}, "ground_state": {"method": "r²SCAN+rVV10", "program": "dft", "energy_above_hull_meV_per_atom": 4, "band_gap_eV": 0.0, "band_gap_with_spin_orbit_eV": 0.0, "magnetic_order": "antiferromagnetic", "kind_of_order_is_decided_in_this_method": false}, "notes_on_the_results": {"notes": ["HSE06 gave no result. It could not be settled whether the bands cross in HSE06.", "The remaining notes are on the crystal's structure and ground state.", "The magnetic order is undecided, since the lowest states are too close to rank with confidence."]}, "run_times": {"this_property": ["HSE06 single point with band energies, 2 runs (40 atoms, 6 k-points, spin-polarised): 44 min (bands at 3 k-points) and 54 min (bands at 7 k-points) on 32 vCPUs (AMD EPYC).", "PBEsol+U single point, 8 runs (40 atoms, 4 k-points, spin-polarised): 50 s to 2.5 min each on 4 vCPUs (AMD EPYC), summing to 13 min.", "PBEsol+U search for the lowest filling of the orbitals (40 atoms, 4 k-points, spin-polarised, light settings): 34 min on 16 vCPUs (AMD EPYC).", "HSE06 single point with band energies (40 atoms, 6 k-points, bands at 3 k-points, spin-polarised): 3.4 min on 32 vCPUs (AMD EPYC).", "Together these used 64 vCPU-hours."]}}